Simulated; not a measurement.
{"formula": "BaPtCu2", "space_group": "R3m", "property": "Bader charges", "method": {"name": "r²SCAN, with Bader's analysis of the density", "program": "our DFT code", "known_error": "In our tests on over 100 crystals, our DFT code's and VASP's mean charges of an element differed by 0.01 e in the median, and by about 0.3 e at most, in perchlorates, where our DFT code's match a calculation with all the electrons."}, "notes": ["Sites are numbered by element in the order of the structure's list, and are given only where an element's atoms differ by 0.05 e or more.", "A Bader charge is not an oxidation state: in a salt it's usually smaller, and in an alloy it also counts how the atoms share the space.", "Our own script averages the atoms' charges, and gives any maximum of the density on a bond between two like atoms of a non-metal or metalloid to those atoms.", "Electrons between the atoms, as in an electride, count as an atom's unless the density has a maximum there.", "The values leave out spin–orbit coupling."], "values": {"mean_charges_e": {"Ba": 1.26, "Pt": -1.11, "Cu": -0.08}, "charges_of_unlike_sites_e": {"Cu1": -0.04, "Cu2": -0.11}, "mean_basin_volumes_Å3": {"Ba": 28.9, "Pt": 26.0, "Cu": 17.2}}, "structure": {"cell": {"a": 4.351, "c": 16.334}, "sites": [["Ba", "3a", 0, 0, 0], ["Pt", "3a", 0, 0, 0.1898], ["Cu", "3a", 0, 0, 0.5051], ["Cu", "3a", 0, 0, 0.818]], "relaxed_in": "r²SCAN", "starting_structure": "a calculated one from the Alexandria database"}, "ground_state": {"method": "r²SCAN", "program": "our DFT code", "energy_above_hull_meV_per_atom": 80, "magnetic_order": "none"}, "run_times": {"this_property": ["Our DFT code, r²SCAN single point with Bader charges (4 atoms, 2,560 k-points): 36 s on 4 vCPUs (AMD EPYC)."]}}